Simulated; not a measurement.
{"step": "Ir(MeCp)(cod)* + H* → Ir(cod)* + MeCpH*", "abbreviations": {"MeCpH": "1-methylcyclopentadiene, C6H8", "MeCp": "methylcyclopentadienyl, C6H7", "cod": "1,5-cyclooctadiene, C8H12"}, "face": "Ir(211)", "about": "Part of a network of reactions for the thermal atomic layer deposition of Ir on itself. The slab was cut from the crystal at rev-vdW-DF2's lattice (a = 3.859 Å), and is 8.5 Å thick, with its lowest 50% of atoms held. It has (111) terraces three atoms wide, between (100) steps. In rev-vdW-DF2's tests of this slab with Cl, CO and an adatom, a finer k-mesh than the energies' moved an energy of adsorption by up to 0.008 eV (0.4%), a wider cell (where the site was the same) by 0.009 eV (0.5%), and more held layers by 0.02 eV (1.2%), where the percentages are of those energies' mean size.", "method": "Plane-wave PAW DFT in our DFT code. rev-vdW-DF2 made the structures and vibrations, from starts that learned potentials proposed, and r²SCAN+rVV10, optB88-vdW and RPBE are single points on those structures. optB88-vdW is close kin to rev-vdW-DF2, so their agreement shows little, and RPBE has no dispersion, so it binds large fragments too weakly. A star marks what is adsorbed. Each fragment is alone in its cell on a clean face, where a film that grows is crowded and rough. Energies are electronic, with no zero-point energy unless they say so. The slab is Ir120, with its lowest 60 atoms held, in a cell of 1.82 nm² by 27.5 Å, with a dipole correction. Its k-mesh is 2×2 shifted for structures and 2×2 shifted for energies, which are extrapolated from a Gaussian smearing of 0.2 eV. Each energy had a search for lower electronic states. rev-vdW-DF2's also tested for a magnet, and the other methods have spin only where it found one. Wavenumbers are with the slab held still, so by the reduced mass the stretch of a bond to one of its atoms is too low, by up to about half where that atom is much the lighter. Reactants and products are each at their lowest found, and apart, from runs that aren't among those timed here. For a metal complex that any cycle doses, a whole silane, H2, O2, O3 and N2O, that is only among the forms in which it lands from the gas. Atoms count as bonded within 1.22 times the sum of their covalent radii plus 0.1 Å, and hollows of different stacking aren't told apart.", "search": "The learned potential PET-MAD began 64 scans, and refined the lowest. Another learned potential climbed from 32 copies of the lowest tops. DFT tried 2 of the lowest paths, and a lower one may exist. Moves between sites and conformers are taken to be faster than the step. One calculator jumped between all these structures, which is the likely cause of any warning on its trajectory's energy.", "known_errors": ["Against 15 barriers of small molecules on Ru, Rh, Ir and NiAl, derived from measurements (three are those of functionals that match molecular beams, one of them RPBE), the mean absolute error was 0.41 eV (46% of the mean size) in rev-vdW-DF2, 0.50 (55%) in r²SCAN+rVV10, 0.35 (39%) in optB88-vdW and 0.16 (18%) in RPBE. On average rev-vdW-DF2 put the 7 from the gas 0.56 eV (77%) too low, the 5 splittings on the surface 0.29 eV (31%) too low and the 3 recombinations 0.28 eV (22%) too high. In rev-vdW-DF2, 29 differences between them of over 0.2 eV (0.87 on average) were 58% off, and 86% had the right sign. So rev-vdW-DF2 missed our pass mark (0.2 eV and 25%, with differences under 50% off and 85% right in sign). RPBE met it. Trends between faces are barely tested. No measured case had a halogen, a precursor or a large ligand, or was on Mo or a silicide.", "In all 26 whole reactions that were checked against tabulated enthalpies (of metal halides, carbonyls and RuO₄), all four methods put the way from the gaseous precursor to the film too far uphill, by a mean 1.6 to 1.9 eV a molecule (47% to 57% of the mean size). Their spread doesn't show this error, and how it's shared among the steps is unknown.", "A random 162 steps were searched again on PET-MAD alone, about three times as hard and from another seed. In rev-vdW-DF2 its top was over 0.1 eV lower (about 14% of a typical barrier) in 24, and that much higher in 11. Only 10 of the lower ones were converged saddles that lead to the products, and those were at most 0.5 eV lower.", "As a test of the program alone, VASP made r²SCAN+rVV10 single points on the same structures for 1099 steps of smaller fragments without spin. Its barriers differed from our DFT code's by a mean 0.004 eV (0.6% of their mean size), and by at most 0.03."], "outcome": "The top is a saddle that was converged on DFT's forces, with a negative curvature along its mode. DFT relaxations from its two sides gave the structures before and after it. Those could stop at 0.05 eV/Å, so either may be a shelf and no true minimum.", "top_above_the_reactants_eV": {"rev-vdW-DF2": 1.48, "r²SCAN+rVV10": 1.59, "optB88-vdW": 1.42, "RPBE": 1.55, "range": "0.17 eV, 11% of their mean size (0.17 eV without RPBE)"}, "reaction_energy_eV": {"rev-vdW-DF2": -1.28, "r²SCAN+rVV10": -1.3, "optB88-vdW": -1.37, "RPBE": -1.88, "range": "0.60 eV, 41% of their mean size (0.09 eV without RPBE)", "signs": "agree"}, "rates": {"about": "By transition-state theory, at kT/h over the highest in free energy of the top and the two sides, with no tunnelling, diffusion or count of equivalent paths. Where two fragments meet, a constant is per site, and is to be multiplied by both coverages. The adsorbate's atoms vibrate harmonically on a rigid slab, with imaginary modes and those under 50 cm⁻¹ raised to that, which understates the entropy of what is loosely bound.", "°C": [200, 300, 400], "forward": {"rev-vdW-DF2_zero_point_change_to_the_top_eV": -0.05, "rev-vdW-DF2_prefactor_over_the_top_at_300_°C_per_s": "2.4e+13", "log10_rate_constant_per_s": {"rev-vdW-DF2": [-2.0, 0.8, 2.7], "r²SCAN+rVV10": [-3.1, -0.2, 1.9], "optB88-vdW": [-1.4, 1.3, 3.1], "RPBE": [-2.7, 0.2, 2.2], "range": [1.7, 1.5, 1.2], "range_without_RPBE": [1.7, 1.5, 1.2]}}, "backward": {"rev-vdW-DF2_zero_point_change_to_the_top_eV": -0.24, "rev-vdW-DF2_prefactor_over_the_top_at_300_°C_per_s": "1.1e+12", "log10_rate_constant_per_s": {"rev-vdW-DF2": [-14.9, -10.1, -6.8], "r²SCAN+rVV10": [-16.2, -11.2, -7.7], "optB88-vdW": [-15.2, -10.4, -7.1], "RPBE": [-21.9, -16.0, -11.7], "range": [7.0, 5.9, 4.9], "range_without_RPBE": [1.3, 1.1, 0.9]}}}, "in_rev-vdW-DF2": {"apart": {"Ir(MeCp)(cod)*": "Ir to 4 Ir; C to 1 Ir (×6)", "H*": "H to 2 Ir", "Ir(cod)*": "Ir to 5 Ir", "MeCpH*": "C to 1 Ir (×4)"}, "along_the_path": {"before": {"eV_against_the_top_on_the_structures_mesh": -0.29, "parting_Ir1–C7_Å": 2.23, "forming_C13–H35_Å": 2.37, "bonded": "Ir to 5 Ir; C to 1 Ir (×3); H to 1 Ir; H to 2 Ir"}, "top": {"eV_against_the_top_on_the_structures_mesh": 0.0, "parting_Ir1–C7_Å": 2.27, "forming_C13–H35_Å": 1.32, "bonded": "Ir to 5 Ir; C to 1 Ir (×3); H to 1 Ir (×2)"}, "after": {"eV_against_the_top_on_the_structures_mesh": -1.2, "parting_Ir1–C7_Å": 4.61, "forming_C13–H35_Å": 1.11, "bonded": "Ir to 5 Ir; C to 1 Ir (×3)"}}, "at_the_top": {"bonds_to_the_slab_Å": {"Ir1–Ir(s)": [2.7, 2.76, 2.78, 2.82, 2.97], "C9–Ir(s)": [2.2], "C11–Ir(s)": [2.08], "H23–Ir(s)": [1.9], "C25–Ir(s)": [2.12], "H35–Ir(s)": [1.88]}, "own_bonds_Å": {"C2–C6": 1.48, "Ir1–C7": 2.27, "C6–C7": 1.44, "C7–C9": 1.5, "C9–C11": 1.5, "C6–C13": 1.42, "C11–C13": 1.51, "Ir1–C15": 2.19, "Ir1–C17": 2.2, "C15–C17": 1.42, "C17–C19": 1.52, "C19–C22": 1.55, "C22–H23": 1.16, "C22–C25": 1.51, "Ir1–C27": 2.22, "C25–C27": 1.49, "C27–C29": 1.55, "C15–C32": 1.5, "C29–C32": 1.54, "C13–H35": 1.32}, "bader_charge_e": 0.13, "bader_charges_e": {"Ir1": 0.28, "C2": 0.01, "C6": -0.0, "C7": -0.09, "C9": -0.1, "C11": -0.11, "C13": -0.07, "C15": -0.08, "C17": -0.09, "C19": 0.04, "C22": 0.01, "C25": -0.09, "C27": -0.07, "C29": 0.03, "C32": 0.05}, "work_function_eV": {"clean": 5.53, "with_it": 4.29}, "d_band_centre_of_the_bonded_atoms_when_clean_eV": -2.08, "largest_move_of_a_slab_atom_Å": 0.12, "wavenumbers_cm-1": "505i 67 69 83 101 119 125 133 137 149 160 190 205 215 270 276 288 297 339 357 385 398 409 451 463 526 548 563 567 610 671 685 728 748 770 781 786 797 814 839 856 860 897 913 917 919 935 940 953 957 962 977 995 1004 1016 1036 1052 1069 1102 1113 1132 1148 1164 1175 1202 1205 1220 1223 1236 1251 1261 1283 1294 1305 1309 1325 1328 1352 1395 1401 1415 1423 1441 1444 1455 1478 2242 2710 2873 2880 2910 2913 2925 2939 2945 2949 2958 2961 2982 2983 3015 3016 3037 3053 3093", "structure_Å": "Ir1 0.00 0.00 1.11; C2 2.69 -2.27 2.82; H3 3.09 -1.43 2.24; H4 2.63 -1.93 3.87; H5 3.42 -3.09 2.77; C6 1.35 -2.68 2.35; C7 0.17 -1.86 2.40; H8 0.07 -1.35 3.36; C9 -1.00 -2.72 2.00; H10 -1.91 -2.65 2.60; C11 -0.48 -4.11 1.83; H12 -0.87 -4.87 2.52; C13 1.03 -3.97 1.83; H14 1.66 -4.83 2.05; C15 1.14 1.00 2.69; H16 2.20 0.82 2.50; C17 0.49 1.99 1.91; H18 1.16 2.45 1.15; C19 -0.49 3.03 2.43; H20 -0.17 3.29 3.46; H21 -0.34 3.94 1.83; C22 -2.01 2.73 2.48; H23 -2.58 3.54 1.87; H24 -2.42 3.01 3.47; C25 -2.42 1.31 2.15; H26 -3.48 1.14 2.42; C27 -1.50 0.28 2.72; H28 -2.05 -0.67 2.75; C29 -0.88 0.57 4.11; H30 -1.16 -0.25 4.80; H31 -1.35 1.47 4.53; C32 0.65 0.74 4.09; H33 0.96 1.58 4.74; H34 1.16 -0.15 4.51; H35 1.32 -3.87 0.55; Ir(s) -0.07 1.26 -1.34; Ir(s) 0.49 -1.40 -1.29; Ir(s) 2.37 0.35 -0.65; Ir(s) -2.35 0.86 0.09; Ir(s) -1.75 -1.91 0.10; Ir(s) -1.31 -4.58 -0.01; Ir(s) -2.88 3.51 0.00; Ir(s) 1.04 -4.08 -1.30"}}, "notes": ["Whatever has over nine atoms other than H is in a wider cell than the rest. Each energy is taken against its own cell's clean slab."], "doubts": ["Some of these results are doubtful; see the notes after them."], "notes_on_the_results": {"doubts": ["Ir(MeCp)(cod)* has a ring that lies on the slab, and holds its Ir by only one carbon, so it's well on the way to splitting."]}, "run_times": ["a search for a fragment's poses with the learned potential PET-MAD (154 atoms): 2,899 s on 16 vCPUs (Intel Xeon).", "a search for a step's saddles with the learned potential PET-MAD (155 atoms): 7,340 s on 16 vCPUs (Intel Xeon).", "rev-vdW-DF2 search for a saddle and its ends in our DFT code, with the learned potential PET-MAD choosing the steps, 2 runs (155 atoms): 8,824 to 9,662 s each on 16 vCPUs (Intel Xeon).", "rev-vdW-DF2 relaxation of a slab in our DFT code (120 atoms): 117 s on 16 vCPUs (AMD EPYC).", "rev-vdW-DF2 single point on a slab in our DFT code, with a search for lower electronic states, 3 runs (120 to 155 atoms): 104 to 699 s each on 16 vCPUs (AMD EPYC).", "r²SCAN+rVV10 single point on a slab in our DFT code, with a search for lower electronic states, 2 runs (120 to 155 atoms): 311 to 678 s each on 16 vCPUs (AMD EPYC, Intel Xeon).", "optB88-vdW single point on a slab in our DFT code, with a search for lower electronic states, 2 runs (120 to 155 atoms): 120 to 301 s each on 16 vCPUs (AMD EPYC, Intel Xeon).", "RPBE single point on a slab in our DFT code, with a search for lower electronic states, 2 runs (120 to 155 atoms): 76 to 126 s each on 16 vCPUs (AMD EPYC).", "searches for saddles and their ends with a learned potential, and not DFT (155 atoms): 35 s on one shared H100.", "rev-vdW-DF2 force constants of an adsorbate by finite differences in our DFT code, 6 runs (155 atoms): 1,354 to 4,631 s each on 16 vCPUs (AMD EPYC, Intel Xeon)."]}